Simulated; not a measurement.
{"formula": "Mg14NiVO16", "space_group": "P4/mmm", "property": "refractive index and optical absorption", "method": {"name": "r²SCAN+U by independent particles, moved to HSE06's gap, without excitons, local fields, phonons or spin–orbit coupling", "program": "dft", "known_error": "We have no test on magnets, and in our tests on 54 other crystals with direct gaps over 1.2 eV, it missed the refractive index measured below the gap by 3% on average."}, "notes": ["In a magnet one shift for all transitions is crude, and those within an ion's own shell, which colour many such crystals, are missing.", "The onsets share the error of HSE06's gap. In our tests on 44 magnetic insulators of 3d metals, HSE06 missed the measured gap, mostly an edge of absorption, by 0.7 eV on average, and was usually too wide.", "The remaining notes are on the crystal's structure and ground state.", "In our tests on oxides, the gap in r²SCAN with a U missed measured ones by 0.5 eV on average, and was about as often too wide as too narrow.", "r²SCAN+U can choose the wrong magnetic order, or give one to a crystal that really has none."], "caution": "The crystal's structure or ground state is in some doubt; see the notes after the results.", "values": {"refractive_index_at_long_wavelengths": 1.74, "electronic_permittivity": 3.02, "refractive_index_at_589_nm": 1.76, "refractive_index_at_589_nm_by_polarisation": {"across c": 1.75, "along c": 1.77}, "birefringence_at_long_wavelengths": 0.019, "birefringence_at_589_nm": 0.022, "abbe_number": 51, "onset_of_direct_absorption_at_1_per_μm_eV": 2.9, "onset_above_band_gap_eV": 0.08, "onset_of_direct_absorption_at_10_per_μm_eV": 5.59, "direct_absorption_at_589_nm_per_μm": 0, "efficiency_of_an_ideal_solar_cell_0.5_μm_thick_by_direct_absorption_percent": 0.8}, "structure": {"cell": {"a": 8.422, "c": 4.214}, "sites": [["Mg", "2e", 0, 0.5, 0.5], ["Mg", "4k", 0.2489, 0.2489, 0.5], ["Mg", "4l", 0.2489, 0, 0], ["Mg", "4n", 0.2489, 0.5, 0], ["Ni", "1b", 0, 0, 0.5], ["V", "1d", 0.5, 0.5, 0.5], ["O", "1a", 0, 0, 0], ["O", "1c", 0.5, 0.5, 0], ["O", "2f", 0, 0.5, 0], ["O", "4j", 0.2499, 0.2499, 0], ["O", "4m", 0.2503, 0, 0.5], ["O", "4o", 0.245, 0.5, 0.5]], "relaxed_in": "r²SCAN+U (U = 2.4 eV on Ni and 1 eV on V)", "starting_structure": "a calculated one from the Materials Project"}, "ground_state": {"method": "r²SCAN+U", "program": "dft", "energy_above_hull_meV_per_atom": 32, "magnetic_order": "antiferromagnetic"}, "notes_on_the_results": {"notes": ["Every transition is moved up by 1.15 eV, which makes the least direct gap 2.82 eV, as in HSE06. That is also its band gap. The calculated cell, of 64 atoms, is nearly 32 copies of a smaller one, whose bands it folds together, so the least direct gap here may be an indirect gap of that smaller cell.", "The transition across r²SCAN+U's least direct gap is forbidden or nearly so: its Kane energy 2|p|²/m is under 0.01 eV. The first transition at that point whose mean Kane energy is 1 eV or more lies 2.88 eV higher.", "The polarisations' onsets lie close together: their spread, from where one reaches 1 per μm to where all do, is 0.01 eV.", "Up to 10 eV, the mean ε₂, smoothed by 0.1 eV, has a peak of 1.2 at 5.7 eV.", "Sunlight (AM1.5G) offers 3.0 mA/cm² above the band gap of 2.82 eV, of which a film 500 nm thick on a mirror, with no reflection at its front, absorbs 0.3. With only the radiative loss of a perfect absorber with that gap, a film's efficiency would be 0.8%.", "The remaining notes are on the crystal's structure and ground state.", "The lowest calculated mixture of competing phases rests on the fitted energy of Ni, with which that metal's compounds are usually off by 0.1 eV for each of its atoms, and seldom by over 0.3. Alloys and other metal-rich compounds of Ni are left out in r²SCAN+U, and one of them might lower the mixture."]}, "run_times": {"this_property": ["HSE06 single point with band energies (64 atoms, 8 k-points, bands at 3 k-points, spin-polarised): 58 s on 32 vCPUs (AMD EPYC).", "r²SCAN+U single point with independent-particle optics (64 atoms, 5×5×5 k-mesh, 436 bands, k·p interpolation between the k-points, spin-polarised): 2.9 min on 16 vCPUs (AMD EPYC).", "r²SCAN+U single point with independent-particle optics (64 atoms, 5×5×5 k-mesh, 1 k-point for the optics, 102 empty bands, spin-polarised): 80 s on 16 vCPUs (AMD EPYC).", "Together these used 99 vCPU-minutes."]}}